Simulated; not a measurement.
{"fragment": "CH3CCHCCH", "formula": "C5H5", "face": "Ni₂Al₃(10-11)", "about": "Part of a network of reactions for the thermal atomic layer deposition of Ni2Al3 on itself. The slab was cut from the crystal at rev-vdW-DF2's lattice (a = 4.023, c = 4.895 Å), and is 8.5 Å thick, with its lowest 56% of atoms held and Al outermost. In rev-vdW-DF2 it had the lowest surface energy of 27 endings of 9 low-index faces that aren't polar, each in its smallest cell, at chemical potentials midway between those of the film's equilibria with its two neighbouring solids. In rev-vdW-DF2's tests of this slab with Cl, CO and an adatom, a finer k-mesh than the energies' moved an energy of adsorption by up to 0.01 eV (0.9%), a wider cell (where the site was the same) by 0.01 eV (0.9%), and more held layers by 0.04 eV (2.9%), where the percentages are of those energies' mean size.", "method": "Plane-wave PAW DFT. rev-vdW-DF2 made the structures and vibrations, from starts that learned potentials proposed, and r²SCAN+rVV10, optB88-vdW and RPBE are single points on those structures. optB88-vdW is close kin to rev-vdW-DF2, so their agreement shows little, and RPBE has no dispersion, so it binds large fragments too weakly. A star marks what is adsorbed. Each fragment is alone in its cell on a clean face, where a film that grows is crowded and rough. Energies are electronic, with no zero-point energy unless they say so. The slab is Al60Ni30, with its lowest 50 atoms held, in a cell of 1.21 nm² by 25 Å, with a dipole correction. Its k-mesh is 2×2 shifted for structures and 3×3 for energies, which are extrapolated from a Gaussian smearing of 0.2 eV. Each energy had a search for lower electronic states. rev-vdW-DF2's also tested for a magnet, and the other methods have spin only where it found one. Free molecules and solids were relaxed in rev-vdW-DF2 too, in cells and meshes of their own, and each method has one cutoff for them and the slab. Atoms count as bonded within 1.22 times the sum of their covalent radii plus 0.1 Å, and hollows of different stacking aren't told apart. Wavenumbers are with the slab held still, so by the reduced mass the stretch of a bond to one of its atoms is too low, by up to about half where that atom is much the lighter.", "search": "The learned potential PET-MAD relaxed 112 starts, which were made by docking it at random sites. It then tried 96 changes to the lowest. Another learned potential relaxed 144 more starts. DFT relaxed 5 of the proposed structures.", "known_errors": ["Against 9 binding energies of H, O and small molecules on Ru, Rh and Ir, derived from measurements, the mean absolute error was 0.33 eV (29% of the mean size) in rev-vdW-DF2, 0.49 (43%) in r²SCAN+rVV10, 0.33 (29%) in optB88-vdW and 0.29 (25%) in RPBE. In rev-vdW-DF2, all of them were too strong. RPBE's error is mostly that of NH₃ and two alkanes, which it binds too weakly or not at all. In rev-vdW-DF2, 7 differences between them of over 0.2 eV (0.61 on average) were 25% off, and 100% had the right sign. So rev-vdW-DF2 missed our pass mark (0.2 eV and 25%, with differences under 50% off and 85% right in sign). Trends between faces are barely tested. No measured case had a halogen, a precursor or a large ligand, or was on Mo or a compound.", "A random 75 early fragments were searched again, about three times as hard and from another seed. In rev-vdW-DF2 that found a state over 0.1 eV lower (3% of a mean formation energy) in 6 of them, by at most 0.8 eV. The larger ones among them had had about 50 to 65 starts on PET-MAD, where later ones have 112."], "first_starts_that_became_something_else_on_PET-MAD": {"cyclo[C(CH3)CHCCH]*": 1, "cyclo[C(CH)C(CH3)CH]*": 1}, "formation_energy_eV": {"reaction": "5 CH4(g) → CH3CCHCCH* + 7.5 H2(g)", "rev-vdW-DF2": 4.58, "r²SCAN+rVV10": 5.22, "optB88-vdW": 4.44, "RPBE": 5.97, "range": "1.53 eV, 30% of their mean size (0.78 eV without RPBE)", "signs": "agree"}, "in_rev-vdW-DF2": {"bonded": "C to 2 Al (×3); C to 1 Al", "bonds_to_the_slab_Å": {"C1–Al(s)": [2.04, 2.12], "C3–Al(s)": [2.0, 2.06], "C4–Al(s)": [2.49], "C6–Al(s)": [2.12, 2.12]}, "own_bonds_Å": {"C1–C3": 1.49, "C3–C4": 1.41, "C4–C6": 1.48, "C6–C7": 1.53}, "bader_charge_e": -3.47, "bader_charges_e": {"C1": -1.23, "C3": -1.04, "C4": -0.13, "C6": -1.06, "C7": 0.03}, "work_function_eV": {"clean": 3.87, "with_it": 3.91}, "largest_move_of_a_slab_atom_Å": 0.45, "wavenumbers_cm-1": "118 147 206 228 242 330 340 391 414 475 509 558 678 866 897 950 998 1043 1069 1112 1228 1336 1358 1424 1439 2885 2888 2890 2933 2961", "poses_and_their_eV_above_it_on_the_structures_mesh": [["C to 2 Al (×3); C to 1 Al", 0.0], ["C to 2 Al (×3)", 0.03], ["C to 2 Al (×3); C to 1 Al", 0.2], ["C to 2 Al (×3)", 0.45]], "structure_Å": "C1 0.00 0.00 1.41; H2 0.45 -0.12 2.41; C3 -1.48 -0.18 1.29; C4 -2.44 -0.87 2.06; H5 -2.10 -1.32 3.01; C6 -3.88 -1.05 1.76; C7 -4.70 -1.34 3.03; H8 -4.75 -0.46 3.69; H9 -5.73 -1.62 2.78; H10 -4.26 -2.17 3.62; Al(s) 1.24 -1.13 0.11; Al(s) 0.57 1.50 0.15; Al(s) -2.31 0.94 -0.16; Al(s) -1.47 -1.72 -0.08; Al(s) -4.17 -2.47 0.21; Al(s) -4.78 0.11 0.24"}, "run_times": ["a search for a fragment's poses with the learned potential PET-MAD (100 atoms): 602 s on 16 vCPUs (AMD EPYC).", "relaxations with a learned potential, and not DFT (100 atoms): 21 s on one shared H100.", "rev-vdW-DF2 relaxation of a slab, 6 runs (90 to 100 atoms): 31 to 300 s each on 16 vCPUs (AMD EPYC, Intel Xeon).", "rev-vdW-DF2 single point on a slab, with a search for lower electronic states, 4 runs (90 to 100 atoms): 43 to 664 s each on 16 vCPUs (AMD EPYC, Intel Xeon).", "r²SCAN+rVV10 single point on a slab, with a search for lower electronic states, 2 runs (90 to 100 atoms): 135 to 166 s each on 16 vCPUs (AMD EPYC).", "optB88-vdW single point on a slab, with a search for lower electronic states, 2 runs (90 to 100 atoms): 32 to 134 s each on 16 vCPUs (AMD EPYC, Intel Xeon).", "RPBE single point on a slab, with a search for lower electronic states, 2 runs (90 to 100 atoms): 42 to 44 s each on 16 vCPUs (AMD EPYC).", "rev-vdW-DF2 force constants of an adsorbate by finite differences in the DFT code, 2 runs (100 atoms): 480 to 968 s each on 16 vCPUs (AMD EPYC, Intel Xeon)."]}